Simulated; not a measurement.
{"fragment": "CCHCHC(C)CHC", "formula": "C7H3", "face": "Ir(111)", "about": "Part of a network of reactions for the thermal atomic layer deposition of Ir on itself. The slab was cut from the crystal at rev-vdW-DF2's lattice (a = 3.859 Å), and is 11.1 Å thick, with its lowest 67% of atoms held. In rev-vdW-DF2's tests of this slab with Cl, CO and an adatom, a finer k-mesh than the energies' moved an energy of adsorption by up to 0.02 eV (1.0%), a wider cell (where the site was the same) by 0.05 eV (2.3%), and more held layers by 0.06 eV (2.9%), where the percentages are of those energies' mean size.", "method": "Plane-wave PAW DFT. rev-vdW-DF2 made the structures and vibrations, from starts that learned potentials proposed, and r²SCAN+rVV10, optB88-vdW and RPBE are single points on those structures. optB88-vdW is close kin to rev-vdW-DF2, so their agreement shows little, and RPBE has no dispersion, so it binds large fragments too weakly. A star marks what is adsorbed. Each fragment is alone in its cell on a clean face, where a film that grows is crowded and rough. Energies are electronic, with no zero-point energy unless they say so. The slab is Ir96, with its lowest 64 atoms held, in a cell of 1.03 nm² by 27.5 Å, with a dipole correction. Its k-mesh is 2×2 shifted for structures and 3×3 shifted for energies, which are extrapolated from a Gaussian smearing of 0.2 eV. Each energy had a search for lower electronic states. rev-vdW-DF2's also tested for a magnet, and the other methods have spin only where it found one. Free molecules and solids were relaxed in rev-vdW-DF2 too, in cells and meshes of their own, and each method has one cutoff for them and the slab. Atoms count as bonded within 1.22 times the sum of their covalent radii plus 0.1 Å, and hollows of different stacking aren't told apart. Wavenumbers are with the slab held still, so by the reduced mass the stretch of a bond to one of its atoms is too low, by up to about half where that atom is much the lighter.", "search": "The learned potential PET-MAD relaxed 112 starts, which were made by docking it at random sites. It then tried 96 changes to the lowest. Another learned potential relaxed 144 more starts. DFT relaxed 3 of the proposed structures.", "known_errors": ["Against 9 binding energies of H, O and small molecules on Ru, Rh and Ir, derived from measurements, the mean absolute error was 0.33 eV (29% of the mean size) in rev-vdW-DF2, 0.49 (43%) in r²SCAN+rVV10, 0.33 (29%) in optB88-vdW and 0.29 (25%) in RPBE. In rev-vdW-DF2, all of them were too strong. RPBE's error is mostly that of NH₃ and two alkanes, which it binds too weakly or not at all. In rev-vdW-DF2, 7 differences between them of over 0.2 eV (0.61 on average) were 25% off, and 100% had the right sign. So rev-vdW-DF2 missed our pass mark (0.2 eV and 25%, with differences under 50% off and 85% right in sign). Trends between faces are barely tested. No measured case had a halogen, a precursor or a large ligand, or was on Mo or a compound.", "A random 75 early fragments were searched again, about three times as hard and from another seed. In rev-vdW-DF2 that found a state over 0.1 eV lower (3% of a mean formation energy) in 6 of them, by at most 0.8 eV. The larger ones among them had had about 50 to 65 starts on PET-MAD, where later ones have 112."], "first_starts_that_became_something_else_on_PET-MAD": {"CHCC(C)CHCHC*": 3, "cyclo[C(C)CHCCCHCH]*": 2, "CHCCHC(C)CHC*": 2, "cyclo[CCH(C(C)(CHC))CH]*": 2, "others": 6}, "formation_energy_eV": {"reaction": "7 CH4(g) → CCHCHC(C)CHC* + 12.5 H2(g)", "rev-vdW-DF2": 7.15, "r²SCAN+rVV10": 7.87, "optB88-vdW": 7.42, "RPBE": 9.5, "range": "2.35 eV, 29% of their mean size (0.72 eV without RPBE)", "signs": "agree"}, "in_rev-vdW-DF2": {"bonded": "C to 3 Ir (×3); C to 1 Ir (×2)", "bonds_to_the_slab_Å": {"C1–Ir(s)": [2.0, 2.01, 2.07], "C6–Ir(s)": [2.26], "C7–Ir(s)": [2.0, 2.01, 2.1], "C8–Ir(s)": [2.3], "C10–Ir(s)": [2.0, 2.02, 2.09]}, "own_bonds_Å": {"C1–C2": 1.45, "C2–C4": 1.35, "C4–C6": 1.47, "C6–C7": 1.46, "C6–C8": 1.49, "C8–C10": 1.43}, "bader_charge_e": -0.96, "bader_charges_e": {"C1": -0.36, "C2": 0.02, "C4": 0.0, "C6": -0.03, "C7": -0.37, "C8": -0.05, "C10": -0.38}, "work_function_eV": {"clean": 5.75, "with_it": 4.78}, "d_band_centre_of_the_bonded_atoms_when_clean_eV": -2.13, "largest_move_of_a_slab_atom_Å": 0.15, "wavenumbers_cm-1": "156 244 268 327 378 411 426 472 492 528 540 569 626 647 727 783 798 902 907 1088 1100 1135 1142 1194 1301 1346 1525 3063 3070 3082", "poses_and_their_eV_above_it_on_the_structures_mesh": [["C to 3 Ir (×3); C to 1 Ir (×2)", 0.0], ["C to 3 Ir (×3); C to 1 Ir (×2)", 0.1], ["C to 3 Ir (×3); C to 1 Ir (×2)", 0.37]], "structure_Å": "C1 0.00 0.00 1.31; C2 0.01 0.22 2.74; H3 -0.02 -0.63 3.42; C4 0.05 1.51 3.17; H5 -0.02 1.77 4.23; C6 0.25 2.58 2.18; C7 1.43 2.61 1.32; C8 -0.49 3.88 2.18; H9 -1.20 4.10 2.98; C10 0.07 4.86 1.30; Ir(s) -1.41 -0.69 0.08; Ir(s) 1.43 -0.71 0.08; Ir(s) -0.04 1.70 0.12; Ir(s) 2.79 1.71 0.14; Ir(s) 1.47 4.14 0.04; Ir(s) -1.42 4.04 0.09; Ir(s) 0.00 6.48 0.14"}, "run_times": ["a search for a fragment's poses with the learned potential PET-MAD (106 atoms): 721 s on 16 vCPUs (AMD EPYC).", "relaxations with a learned potential, and not DFT (106 atoms): 20 s on one shared H100.", "rev-vdW-DF2 relaxation of a slab, 4 runs (96 to 106 atoms): 58 to 193 s each on 16 vCPUs (AMD EPYC).", "rev-vdW-DF2 single point on a slab, with a search for lower electronic states, 3 runs (96 to 106 atoms): 30 to 803 s each on 16 vCPUs (AMD EPYC).", "r²SCAN+rVV10 single point on a slab, with a search for lower electronic states, 2 runs (96 to 106 atoms): 206 to 340 s each on 16 vCPUs (AMD EPYC).", "optB88-vdW single point on a slab, with a search for lower electronic states, 2 runs (96 to 106 atoms): 52 to 92 s each on 16 vCPUs (AMD EPYC).", "RPBE single point on a slab, with a search for lower electronic states, 2 runs (96 to 106 atoms): 39 to 85 s each on 16 vCPUs (AMD EPYC).", "rev-vdW-DF2 force constants of an adsorbate by finite differences in the DFT code, 2 runs (106 atoms): 929 to 1,009 s each on 16 vCPUs (AMD EPYC)."]}